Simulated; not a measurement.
{"material": "amorphous SiO₂/largely crystalline HfO₂ with an oxide layer of 75% Lu and 25% Dy", "family": "dipole layers between amorphous silica and largely crystalline hafnia", "design": {"dopant": "Dy", "codopant": "Lu", "share": 75}, "added_cations_1e14_per_cm2": {"Dy": 1.81, "Lu": 5.44}, "method": "Learned potentials made this structure. NEP89 quenched the two films, and PET-MAD relaxed them, and then, with every mass set to 25 u, melted the middle of the stack at 5000 K, held it at 3200 K for 4.5 ps, cooled it to 1400 K in 9 ps and then to 100 K, and relaxed it. r²SCAN in our DFT code at 500 eV (PAW, Γ point, dipole correction) then relaxed it for up to 12 steps, towards 0.12 eV/Å. Atoms tagged 0 stayed where the potentials put them, and those tagged 2 moved as one body. The undoped stacks' and crystalline oxides' values were calculated beforehand in our DFT code, with the same PAW files. A threshold shift is the vacuum step of a blank, which is the same stack with a layer of HfO₂, less this stack's. The learned potential is poor for open 4f shells, so it melted Y in place of Dy, and only the DFT relaxation tells the two apart. There Dy is trivalent, with its 4f electrons held in the core, so their levels are left out of the gap.", "check_against_measurements": "This method missed its check: for six elements, differences between mean shifts were 0.32 V off, where 0.25 was allowed and predicting no change gives 0.44. That supports a large change's direction, and not its size. The other quantities are unchecked. Measured with Dy alone, in other stacks: about −0.25 V from a 1 nm cap, of which an unknown share reached the interface (Van Elshocht et al., Journal of Vacuum Science and Technology B 27, 209, 2009). No measured shift was compared for Lu.", "limits": "There is no silicon channel, gate metal or fixed charge, and the layer was put at the interface by hand. The potentials have no explicit long-range electrostatics. PET-MAD's energies favour large dipoles more than r²SCAN's do, so it probably exaggerates differences between layers. The slab's free faces can set its gap. The melt's height is fixed by an assumed volume for each oxide, which the added thickness mostly repeats.", "note": "This is one small glass. Its step scatters from glass to glass by 0.6 to 1.2 V, depending on the layer, so only the mean of many is a prediction. A state's shares are as our DFT code divides it among the atoms, and another division would give other shares.", "caution": "Some of these results are doubtful; see the notes after them.", "zero_of_the_shifts": "The blank only adds HfO₂ to HfO₂, which should shift nothing, yet its vacuum step lies 0.26 ± 0.05 V from that of the stack with no layer, for an unknown cause. So the zero of these shifts is unsure by about that much, and those from the blank were mostly more negative than the measured ones.", "threshold_shift_of_all_cells_V": {"mean": -0.384, "standard_error": 0.072, "cells": 127, "mean_from_the_stack_with_no_layer": -0.117}, "r2SCAN": {"vacuum_step_hafnia_less_silica_eV": -0.279, "slab_gap_eV": 4.286, "highest_filled_state_shares": {"O": 0.94, "Si": 0.0, "Hf": 0.05, "Dy": 0.0, "Lu": 0.0}, "lowest_empty_state_shares": {"O": 0.58, "Si": 0.05, "Hf": 0.11, "Dy": 0.09, "Lu": 0.16}, "threshold_shift_V": -0.175, "largest_force_left_eV_per_angstrom": 0.11, "dopants": {"Dy": {"effective_coordination_number": 5.09, "oxygen_bond_angstrom": 2.291, "share_of_its_oxygens_on_Si": 0.7, "share_of_its_oxygens_on_Hf": 0.5}, "Lu": {"effective_coordination_number": 5.07, "oxygen_bond_angstrom": 2.21, "share_of_its_oxygens_on_Si": 0.44, "share_of_its_oxygens_on_Hf": 0.64}}, "Si_O_Si_bridges": 39, "oxygens_on_one_Si": 17, "O_O_bonds": 0}, "structure_from_the_learned_potentials": {"cell_angstrom": [10.5, 10.5, 30.0], "elements": "O O Si Si Si O O O Si O O Si O O Si O Si O Si Si O O O O O Si O Si O O O O Si O Si Si O O Si O O O O Si O O O O O O Si O O Si O O O O O O Si O Si O Si Si O O O Si Si O O O O O O O Hf O O Hf O Hf O Hf Hf O Hf O Hf Hf O O Hf O O O Hf O O O O O O Hf O O Hf O O Hf O O Hf O Hf O Hf O Hf Hf Hf O Hf O Hf O O O Hf O O O O O O O O O Hf O O Hf O Dy Lu Lu O Lu O O O O O O O O O O Lu Lu Lu Dy", "tags": "11100011100110011011101000011110000000100010011110101111001111101011100022111121112122111221121122212221122111211111211112212211121212112211111211111111111111111111", "positions_angstrom": [[4.756, 9.926, 11.392], [9.555, 0.717, 10.981], [0.75, 5.974, 11.497], [5.177, 0.056, 7.209], [10.236, 8.836, 7.595], [8.065, 0.122, 8.908], [0.044, 2.132, 12.993], [3.91, 1.566, 10.197], [9.054, 1.492, 12.313], [1.141, 4.42, 7.989], [4.697, 5.555, 6.028], [1.135, 3.048, 11.913], [8.348, 0.484, 13.33], [2.021, 5.082, 5.624], [1.091, 3.98, 6.422], [2.256, 10.091, 10.605], [7.171, 7.209, 13.594], [6.965, 6.523, 7.172], [9.053, 10.007, 10.021], [4.803, 4.812, 9.874], [1.367, 6.274, 10.009], [5.476, 10.496, 8.772], [8.117, 6.768, 9.571], [4.266, 1.364, 6.81], [8.49, 2.088, 7.179], [3.159, 6.142, 6.154], [2.283, 10.496, 5.839], [5.157, 0.531, 10.226], [2.474, 3.36, 12.652], [1.315, 2.135, 10.598], [4.689, 6.085, 10.867], [9.384, 10.019, 6.799], [2.674, 8.983, 6.352], [4.204, 9.258, 6.93], [2.622, 1.268, 6.822], [8.585, 3.684, 6.836], [8.774, 4.814, 8.016], [2.877, 6.382, 7.742], [2.36, 1.1, 9.955], [6.706, 0.15, 6.603], [2.934, 7.616, 5.47], [1.292, 8.655, 7.184], [1.418, 5.466, 15.979], [8.154, 0.487, 7.33], [1.854, 2.555, 6.244], [8.316, 8.937, 10.994], [3.227, 4.484, 9.505], [8.569, 7.95, 14.028], [6.547, 5.921, 14.338], [9.471, 7.399, 7.402], [6.47, 2.635, 11.619], [7.084, 4.106, 6.245], [7.407, 6.676, 12.06], [0.518, 1.782, 14.781], [6.497, 1.197, 10.815], [3.032, 8.672, 12.964], [10.009, 3.853, 5.989], [5.543, 4.683, 8.392], [2.881, 0.708, 12.857], [9.93, 6.901, 11.562], [8.455, 7.305, 11.038], [9.855, 8.15, 16.461], [3.17, 9.918, 11.947], [2.164, 1.002, 8.382], [8.796, 6.863, 16.702], [2.068, 5.464, 8.805], [0.317, 4.387, 11.536], [5.738, 3.751, 10.751], [5.595, 2.204, 12.914], [8.352, 6.4, 8.035], [6.032, 5.204, 6.919], [10.206, 9.215, 9.176], [9.344, 3.321, 22.885], [1.839, 10.182, 22.266], [0.296, 8.532, 20.176], [1.318, 3.585, 18.562], [9.92, 1.787, 20.848], [4.15, 4.668, 14.077], [3.281, 8.582, 22.715], [6.897, 10.44, 15.405], [10.283, 5.242, 20.828], [7.436, 4.905, 18.95], [9.923, 8.665, 24.53], [5.927, 3.758, 21.684], [1.869, 1.587, 24.191], [3.05, 1.545, 22.528], [5.622, 1.127, 16.508], [4.918, 5.706, 21.692], [5.438, 4.91, 15.736], [4.098, 3.364, 22.681], [8.656, 1.402, 22.68], [0.638, 0.078, 20.549], [0.3, 0.159, 14.897], [6.78, 4.738, 23.425], [5.942, 0.053, 21.629], [6.845, 4.648, 17.093], [9.735, 7.015, 22.644], [7.182, 7.728, 24.456], [5.906, 6.602, 23.504], [2.117, 10.094, 19.024], [9.85, 10.157, 22.39], [1.474, 3.537, 22.391], [1.95, 8.633, 24.345], [6.699, 2.069, 22.374], [4.138, 1.727, 17.931], [0.596, 6.908, 24.105], [1.693, 6.797, 22.406], [4.55, 1.276, 20.708], [5.077, 7.348, 20.419], [2.473, 4.952, 20.562], [1.862, 5.012, 24.414], [3.998, 0.127, 19.09], [1.992, 1.722, 20.69], [9.325, 5.791, 15.599], [5.638, 7.961, 17.436], [6.501, 6.802, 19.045], [8.689, 5.225, 22.646], [4.069, 7.322, 18.545], [0.662, 3.465, 20.426], [4.502, 0.556, 14.769], [1.139, 6.703, 20.442], [2.993, 5.158, 22.706], [0.481, 3.37, 24.085], [5.221, 2.877, 15.565], [8.352, 8.525, 23.051], [9.865, 1.405, 24.373], [2.835, 6.483, 17.019], [1.419, 6.821, 18.446], [7.143, 1.253, 17.75], [7.349, 10.318, 23.049], [3.835, 2.607, 13.953], [9.886, 5.196, 24.426], [4.813, 9.808, 17.311], [5.366, 8.373, 22.268], [7.396, 6.969, 22.025], [3.13, 7.923, 20.843], [3.911, 6.748, 23.766], [4.277, 0.006, 22.953], [5.614, 3.923, 19.658], [5.447, 9.376, 19.908], [8.547, 1.415, 19.067], [7.659, 0.537, 20.581], [8.996, 3.392, 18.738], [0.657, 10.255, 23.979], [1.618, 6.338, 12.819], [2.603, 10.041, 14.823], [10.336, 4.281, 17.065], [8.8, 9.693, 15.168], [1.991, 8.179, 15.975], [0.502, 6.836, 14.735], [5.922, 8.272, 13.465], [2.111, 1.946, 15.011], [4.65, 6.96, 16.013], [3.883, 4.766, 17.203], [7.424, 7.702, 16.565], [8.072, 2.766, 11.983], [10.094, 2.678, 15.682], [10.034, 0.139, 18.684], [9.037, 6.063, 18.096], [7.722, 4.455, 20.979], [0.694, 8.812, 18.026], [3.593, 3.589, 18.893], [6.119, 10.432, 13.428], [4.177, 6.554, 12.873]]}, "structure_after_r2SCAN": {"cell_angstrom": [10.5, 10.5, 30.0], "elements": "O O Si Si Si O O O Si O O Si O O Si O Si O Si Si O O O O O Si O Si O O O O Si O Si Si O O Si O O O O Si O O O O O O Si O O Si O O O O O O Si O Si O Si Si O O O Si Si O O O O O O O Hf O O Hf O Hf O Hf Hf O Hf O Hf Hf O O Hf O O O Hf O O O O O O Hf O O Hf O O Hf O O Hf O Hf O Hf O Hf Hf Hf O Hf O Hf O O O Hf O O O O O O O O O Hf O O Hf O Dy Lu Lu O Lu O O O O O O O O O O Lu Lu Lu Dy", "tags": "11100011100110011011101000011110000000100010011110101111001111101011100022111121112122111221121122212221122111211111211112212211121212112211111211111111111111111111", "positions_angstrom": [[4.742, 10.025, 11.386], [9.56, 0.748, 10.971], [0.74, 6.039, 11.463], [5.177, 0.056, 7.209], [10.236, 8.836, 7.595], [8.065, 0.122, 8.908], [0.038, 2.216, 12.948], [3.91, 1.642, 10.15], [9.047, 1.569, 12.274], [1.141, 4.42, 7.989], [4.697, 5.555, 6.028], [1.133, 3.127, 11.87], [8.317, 0.6, 13.307], [2.021, 5.082, 5.624], [1.091, 3.98, 6.422], [2.245, 10.157, 10.592], [7.115, 7.328, 13.54], [6.965, 6.523, 7.172], [9.062, 10.025, 10.019], [4.794, 4.874, 9.867], [1.346, 6.311, 9.964], [5.476, 10.496, 8.772], [8.117, 6.775, 9.563], [4.266, 1.364, 6.81], [8.49, 2.088, 7.179], [3.159, 6.142, 6.154], [2.283, 10.496, 5.839], [5.151, 0.602, 10.2], [2.473, 3.46, 12.596], [1.304, 2.213, 10.554], [4.664, 6.178, 10.805], [9.384, 10.019, 6.799], [2.674, 8.983, 6.352], [4.204, 9.258, 6.93], [2.622, 1.268, 6.822], [8.585, 3.684, 6.836], [8.774, 4.814, 8.016], [2.877, 6.382, 7.742], [2.359, 1.165, 9.949], [6.706, 0.15, 6.603], [2.934, 7.616, 5.47], [1.292, 8.655, 7.184], [1.435, 5.637, 15.945], [8.154, 0.487, 7.33], [1.854, 2.555, 6.244], [8.302, 8.967, 10.973], [3.221, 4.504, 9.512], [8.477, 8.131, 13.95], [6.518, 6.053, 14.315], [9.471, 7.399, 7.402], [6.475, 2.713, 11.583], [7.084, 4.106, 6.245], [7.38, 6.724, 12.037], [0.504, 1.92, 14.739], [6.492, 1.301, 10.742], [3.0, 8.783, 12.971], [10.009, 3.853, 5.989], [5.543, 4.683, 8.392], [2.862, 0.818, 12.81], [9.921, 6.963, 11.547], [8.439, 7.341, 11.025], [9.869, 8.311, 16.375], [3.155, 10.009, 11.935], [2.164, 1.002, 8.382], [8.8, 7.037, 16.621], [2.068, 5.464, 8.805], [0.299, 4.457, 11.508], [5.737, 3.852, 10.76], [5.587, 2.265, 12.864], [8.352, 6.4, 8.035], [6.032, 5.204, 6.919], [10.206, 9.215, 9.176], [9.334, 3.563, 22.819], [1.828, 10.424, 22.2], [0.301, 8.764, 20.115], [1.301, 3.818, 18.51], [9.909, 2.012, 20.774], [4.133, 4.803, 14.021], [3.271, 8.824, 22.649], [6.84, 10.517, 15.387], [10.272, 5.486, 20.77], [7.425, 5.135, 18.902], [9.913, 8.907, 24.464], [5.923, 3.998, 21.633], [1.859, 1.829, 24.125], [3.04, 1.787, 22.462], [5.613, 1.285, 16.471], [4.913, 5.946, 21.634], [5.405, 5.058, 15.708], [4.088, 3.606, 22.615], [8.645, 1.644, 22.614], [0.632, 0.305, 20.481], [0.281, 0.304, 14.89], [6.769, 4.98, 23.36], [5.93, 0.294, 21.568], [6.826, 4.853, 17.048], [9.725, 7.257, 22.578], [7.171, 7.97, 24.39], [5.896, 6.844, 23.438], [2.102, 10.315, 18.943], [9.839, 10.399, 22.324], [1.464, 3.779, 22.326], [1.94, 8.875, 24.279], [6.693, 2.303, 22.308], [4.162, 1.92, 17.888], [0.585, 7.15, 24.039], [1.682, 7.039, 22.34], [4.525, 1.506, 20.643], [5.098, 7.581, 20.368], [2.467, 5.186, 20.496], [1.851, 5.254, 24.348], [3.983, 0.326, 19.043], [1.986, 1.968, 20.607], [9.336, 5.969, 15.518], [5.647, 8.15, 17.373], [6.529, 7.04, 18.992], [8.678, 5.467, 22.58], [4.095, 7.503, 18.498], [0.63, 3.701, 20.375], [4.477, 0.71, 14.74], [1.139, 6.933, 20.38], [2.982, 5.4, 22.64], [0.471, 3.612, 24.02], [5.212, 3.026, 15.511], [8.341, 8.767, 22.985], [9.855, 1.647, 24.307], [2.845, 6.671, 16.994], [1.419, 7.049, 18.392], [7.185, 1.461, 17.636], [7.338, 10.56, 22.983], [3.837, 2.74, 13.912], [9.875, 5.438, 24.36], [4.788, 9.991, 17.273], [5.355, 8.615, 22.202], [7.375, 7.22, 21.953], [3.137, 8.165, 20.778], [3.901, 6.99, 23.7], [4.266, 0.248, 22.887], [5.603, 4.162, 19.607], [5.452, 9.607, 19.848], [8.545, 1.631, 19.001], [7.642, 0.775, 20.508], [8.989, 3.614, 18.684], [0.647, 10.497, 23.913], [1.641, 6.425, 12.75], [2.579, 10.196, 14.786], [10.32, 4.459, 17.015], [8.763, 9.827, 15.133], [1.999, 8.341, 15.918], [0.553, 6.989, 14.69], [5.845, 8.358, 13.364], [2.098, 2.075, 14.953], [4.649, 7.126, 15.974], [3.862, 4.934, 17.172], [7.433, 7.89, 16.501], [8.08, 2.844, 11.926], [10.095, 2.867, 15.598], [10.011, 0.346, 18.61], [9.048, 6.254, 18.02], [7.715, 4.688, 20.918], [0.677, 9.032, 17.96], [3.571, 3.768, 18.876], [6.08, 10.522, 13.414], [4.152, 6.67, 12.821]]}, "notes_on_the_results": {"known_limit": "Where our DFT code holds a lanthanide's 4f shell in the core, it uses pslibrary's PAW files with an added f projector. That projector was set by agreement with VASP, so a repeat in VASP isn't wholly independent. "}, "run_times": ["melt and quench of 2 cells with the learned potential PET-MAD, 64 runs (164 atoms): 2,667 to 5,602 s each on 4 vCPUs (AMD EPYC, Intel Xeon).", "r²SCAN relaxation in our DFT code, 127 runs (164 atoms): 112 to 2,844 s each on 16 vCPUs (AMD EPYC, Intel Xeon).", "HSE06 single point in our DFT code, 4 runs (164 atoms): 563 to 2,771 s each on 16 vCPUs (AMD EPYC, Intel Xeon)."]}